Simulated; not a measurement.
{"title": "Solution and diffusion of O in amorphous Ta₄N", "host": "amorphous Ta₄N", "guest": "O", "method": "Plane-wave PAW DFT in VASP 6.6.1, as means over periodic cells of 100 to 120 atoms that learned potentials quenched. The learned potential PET-MAD-S 1.6 mapped the guest's sites and hops. r²SCAN chose among them, and relaxed the lowest site and the highest saddle. PBEsol and RPBE are single points on those structures, scaled to their own volumes of the host, and may themselves prefer others. The searches, relaxations and vibrations used 400 eV, the k-point (¼, ¼, ¼), Gaussian smearing of 0.15 eV and, for most elements, cheaper PAW files. The final single points used 500 eV, a shifted 2×2×2 mesh and smearing of 0.1 eV, extrapolated to none, with the files N_GW_new, O_GW_new, Ta_pv. Atoms were moved without spin. r²SCAN's final run was repeated from starting moments for the glass alone, and for another structure if that or a rough test of its own gained over 0.01 eV. The lower counts, and the other methods have no spin. r²SCAN favours moments, so a few μB in a cell needn't mean that the real glass is magnetic. The potential's own forces on the glass alone were subtracted from it, and we added weak springs against the glass's rearrangements, which it puts too low. Sites and tops were ranked by DFT's single points, less the potential's estimate of their further relaxation, and it also chose the steps of DFT's relaxations. The highest saddle was converged on DFT's forces, has a negative curvature along its mode, and was relaxed to both sides. The energies of the other sites and tops are r²SCAN's single points at structures that the potential relaxed, and so are too high, and can lie over the converged saddle. The chain's neighbours and jumps are all the potential's, and its sample of places is spread evenly over the potential's ranking.", "lab_check": "This sort of case hasn't been checked against measurements. For H in metallic glasses, the same calculation mostly gave barriers that were too high, by 30 to 80%, and too low a D.", "known_errors": "Six cells with H, O or F were repeated in r²SCAN in four ways: on a 3×3×3 mesh, at 600 eV with more exact PAW files, relaxed on the final settings, and in a second program (our DFT code). The activation energy of diffusion moved by at most 0.08 eV or 6%, and the solution energy by at most 0.03 eV or 14% for H, and 0.11 eV or 3% for O and F. The search can err by more. A harder map, from another seed, changed neither energy in three cells with H. In six with O or F it left the solution energy alone, and changed the activation energy by −7 to +3%, or once by −13% through a fall of the glass's own. In three with Cl it moved the solution energy by −0.9 to +0.2 eV (up to 70%), and the activation energy by −8 to +39%. Relaxing four more sites in DFT gave a lower total energy in 2 of 12 cells with O or F, by 8 and 24% of the activation energy, perhaps through falls of the glass's own. No other guest had these tests. They came before a further search, with the guest in each host atom's place, which a cell names if it had it. Between the cells of one glass, the activation energy of diffusion has a standard deviation of about 15%. The solution energy's is 0.06 eV for H in alloys and 0.2 eV in nitrides and carbides (of a typical 0.4 eV), 0.2 to 0.3 eV for N, O and F (about 10%), 0.3 to 0.4 eV for B, C and Cl (35 to 50%), and 0.2, 0.45 and 0.7 eV for He, S and Ar (about 20%). Br's is 0.7 eV, as large as its typical value. A smaller difference between two hosts may be chance.", "the_host": {"cells": "3 periodic cells with no surface, chosen from four or five for a low energy and no strong Bragg peak, though so small a cell can be partly ordered or demixed. Learned potentials quenched them from the melt (NEP89, under 1 GPa, at about 200 K/ps; PET-MAD-S 1.6 at about 300 K/ps), with springs to keep hot anions from pairing. The learned PET-MAD-S 1.6 annealed each briefly and kept whichever of 650 or more local disturbances, swaps of unlike atoms among them, lowered it, and r²SCAN relaxed it to about zero stress, in our DFT code, which also gave its density and modulus. Such a glass can still settle further, and a deposited film can be more porous, less pure or crystalline.", "atoms_in_a_cell": {"N": 20, "Ta": 80}, "density_g_cm3": 15.5, "rough_bulk_modulus_GPa": 220.0}, "definitions": "The guest is one added, neutral atom in a cell of fixed size. No atom is taken out, so a slow reaction with the film could end lower. Its solution energy is that of the lowest site found, over the glass and one atom's share of triplet O₂ gas, in the same method. The activation energy of permeation is that of the highest saddle on the lowest chain of hops found that repeats without end, in whichever direction is easiest, from the same zero, and can be negative. That of diffusion is the difference of the two. Both are for a dilute guest that has found the lowest site, with no pores, surfaces or other guests, and none of the three includes vibrations. A chain restores the glass once in each period, so any easier way that leaves it changed, as by trading places with its atoms, is missed. Sites at which the potential shows that the glass has had a fall of its own aren't used. Where DFT still finds that the glass's moves at the site or the saddle lower it without the guest, that energy counts from the lower glass. The guest's own damage can hide such a fall, and none is taken out of the total energies of the chain and the other places. Vibrations are the guest's own, harmonic, with the host held, and at the saddle the two highest count. All three can be real there, since the unstable mode also moves the host. A zero-point term is to be added to its energy. D can be off by several orders of magnitude, and by most when cold. It's the chain's mean squared jump times the quantum harmonic rate from the lowest site over the highest saddle, with no tunnelling, no other sites filled and no other saddles. Its mean over the cells is geometric. A partial volume comes from the rise in pressure and the host's rough bulk modulus, and so does the estimated change at a relaxed volume, which isn't included in any value. Neighbours are at most 15% farther than the nearest atom, or 28% once each distance is divided by the sum of the two covalent radii. atoms_near gives the x, y and z from the guest, in Å, of the atoms within 3.4 Å. Charges are Bader's.", "means_over_the_cells": {"solution_energy_eV": {"r²SCAN": -4.36, "PBEsol": -4.17, "RPBE": -3.6}, "activation_energy_of_permeation_eV": {"r²SCAN": -2.31, "PBEsol": -2.25, "RPBE": -1.74}, "activation_energy_of_diffusion_eV": {"r²SCAN": 2.05, "PBEsol": 1.93, "RPBE": 1.86}, "zero-point_terms_eV": {"r²SCAN": {"solution_energy": 0.04, "activation_energy_of_permeation": 0.01, "activation_energy_of_diffusion": -0.02}}, "log10_of_D_in_m²_per_s": {"25 °C": {"r²SCAN": -41.3, "PBEsol": -39.1, "RPBE": -37.9, "spread": 3.4}, "100 °C": {"r²SCAN": -34.3, "PBEsol": -32.6, "RPBE": -31.6, "spread": 2.7}, "400 °C": {"r²SCAN": -22.0, "PBEsol": -21.0, "RPBE": -20.5, "spread": 1.5}}, "log10_of_the_ideal_gas's_pressure_in_bar_that_half_fills_the_lowest_site": {"25 °C": {"r²SCAN": -137.3, "PBEsol": -131.0, "RPBE": -111.5, "spread": 25.8}, "100 °C": {"r²SCAN": -107.8, "PBEsol": -102.7, "RPBE": -87.2, "spread": 20.6}, "400 °C": {"r²SCAN": -55.6, "PBEsol": -52.8, "RPBE": -44.1, "spread": 11.4}}}, "methods_agree_on_the_sign_of": {"solution_energy": true, "activation_energy_of_permeation": true}, "methods'_spread_as_a_%_of_the_activation_energy_of_diffusion": 10, "by_cell": {"cell 1": {"search": "On the potential, 220 starts, 100 shakes of the lower sites and 263 rough paths gave sites at 167 places over 1 Å apart, and 49 saddles. No saddles were found to join 2 of the paths that were refined, which count by their highest points. In its further search for the lowest site, 748 starts had the guest in a host atom's place, and that atom in a hole beside it.", "solution_energy_eV": {"r²SCAN": -4.34, "PBEsol": -4.29, "RPBE": -3.58}, "activation_energy_of_permeation_eV": {"r²SCAN": -2.44, "PBEsol": -2.37, "RPBE": -1.81}, "activation_energy_of_diffusion_eV": {"r²SCAN": 1.9, "PBEsol": 1.92, "RPBE": 1.76}, "r²SCAN": {"lowest_site": {"neighbours_Å": "Ta 2.11, Ta 2.12, Ta 2.14, Ta 2.16, Ta 2.20", "charge_e": -1.38, "cell's_moment_μB": {"with_the_guest": 0.0, "glass_alone": 0.0}, "wavenumbers_per_cm": "390, 486, 554", "partial_volume_Å³": 4.7, "estimated_change_at_a_relaxed_volume_eV": -0.03, "host's_largest_move_Å": "Ta 0.16", "without_the_guest": "the glass relaxes back", "atoms_near": "Ta -0.75 -1.78 -0.86; Ta -0.85 1.24 -1.50; Ta -0.82 1.28 1.51; Ta 1.84 1.09 -0.32; Ta 0.58 -1.20 1.75; N -0.87 -0.60 -2.63; N -1.56 2.65 -0.14"}, "highest_saddle": {"neighbours_Å": "Ta 2.02, Ta 2.06, Ta 2.17, N 2.32, Ta 2.40", "charge_e": -1.28, "cell's_moment_μB": {"with_the_guest": 0.0, "glass_alone": 0.0}, "wavenumbers_per_cm": "136, 410, 612", "partial_volume_Å³": 6.2, "estimated_change_at_a_relaxed_volume_eV": -0.04, "host's_largest_move_Å": "Ta 0.43", "without_the_guest": "the glass relaxes back", "atoms_near": "Ta 1.51 1.33 -0.08; Ta 0.74 -1.92 -0.10; Ta -1.88 -0.22 -1.07; N -2.03 -0.07 1.12; Ta -0.37 -0.32 2.35; N 2.50 -0.60 0.14; Ta -0.57 2.31 -1.60; Ta -1.81 2.13 1.13; Ta 2.63 -0.45 -1.97; Ta 2.47 -0.36 2.22; Ta -2.35 -2.23 0.98; Ta -0.09 -0.85 -3.28"}, "total_energies_over_the_lowest_site's_on_the_searches'_settings_eV": {"an_even_sample_of_the_places": [["4 Ta", 0.67], ["5 Ta", 1.23], ["4 Ta", 1.33], ["5 Ta", 1.08], ["5 Ta", 1.54], ["5 Ta", 1.51], ["4 Ta", 1.89], ["5 Ta", 2.02], ["5 Ta", 2.3], ["5 Ta", 3.16]], "one_period_of_the_chain": [{"from": "6 Ta", "site_eV": 0.93, "jump_Å": 1.7, "through": "4 Ta", "converged_saddle_eV": 1.98}, {"from": "1 N, 4 Ta", "site_eV": 1.94, "jump_Å": 1.0, "through": "3 Ta", "top_eV": 2.0}, {"from": "4 Ta", "site_eV": 1.23, "jump_Å": 2.1, "through": "3 Ta", "top_eV": 1.85}, {"from": "5 Ta", "site_eV": 0.76, "jump_Å": 1.8, "through": "3 Ta", "top_eV": 1.69}, {"from": "4 Ta", "site_eV": 0.5, "jump_Å": 1.6, "through": "4 Ta", "top_eV": 1.73}, {"from": "4 Ta", "site_eV": 1.15, "jump_Å": 1.0, "through": "4 Ta", "top_eV": 1.34}, {"from": "4 Ta", "site_eV": 0.86, "jump_Å": 1.5, "through": "3 Ta", "top_eV": 1.61}, {"from": "4 Ta", "site_eV": 1.23, "jump_Å": 1.1, "through": "5 Ta", "top_eV": 1.34}, {"from": "5 Ta", "site_eV": 0.89, "jump_Å": 0.8, "through": "3 Ta", "top_eV": 1.09}, {"from": "4 Ta", "site_eV": 1.0, "jump_Å": 1.9, "through": "4 Ta", "top_eV": 1.5}, {"from": "5 Ta", "site_eV": 0.09, "jump_Å": 2.1, "through": "4 Ta", "top_eV": 1.38}, {"from": "4 Ta", "site_eV": 0.69, "jump_Å": 1.7, "through": "3 Ta", "top_eV": 1.17}, {"from": "4 Ta", "site_eV": 0.93, "jump_Å": 0.9, "through": "4 Ta", "top_eV": 1.34}, {"from": "4 Ta", "site_eV": 1.44, "jump_Å": 0.9, "through": "4 Ta", "top_eV": 1.46}, {"from": "5 Ta", "site_eV": 1.18, "jump_Å": 2.2, "through": "4 Ta", "rough_path's_top_eV": 1.92}, {"from": "4 Ta", "site_eV": 0.81, "jump_Å": 2.0, "through": "4 Ta", "rough_path's_top_eV": 1.09}, {"from": "5 Ta", "site_eV": 0.9, "jump_Å": 2.3, "through": "3 Ta", "top_eV": 1.95}, {"from": "5 Ta", "site_eV": 0.82, "jump_Å": 1.6, "through": "6 Ta", "top_eV": 1.65}, {"from": "4 Ta", "site_eV": 1.33, "jump_Å": 0.3, "through": "4 Ta", "top_eV": 1.3}, {"from": "5 Ta", "site_eV": 1.1, "jump_Å": 1.0, "through": "6 Ta", "top_eV": 1.4}, {"from": "4 Ta", "site_eV": 1.19, "jump_Å": 1.4, "through": "4 Ta", "top_eV": 1.24}, {"from": "5 Ta", "site_eV": 0.7, "jump_Å": 1.0, "through": "5 Ta", "top_eV": 1.06}]}}}, "cell 2": {"search": "On the potential, 220 starts, 100 shakes of the lower sites and 577 rough paths gave sites at 173 places over 1 Å apart, and 66 saddles. No saddles were found to join 9 of the paths that were refined, which count by their highest points. In its further search for the lowest site, 758 starts had the guest in a host atom's place, and that atom in a hole beside it.", "solution_energy_eV": {"r²SCAN": -4.34, "PBEsol": -4.11, "RPBE": -3.55}, "activation_energy_of_permeation_eV": {"r²SCAN": -1.92, "PBEsol": -1.85, "RPBE": -1.41}, "activation_energy_of_diffusion_eV": {"r²SCAN": 2.42, "PBEsol": 2.26, "RPBE": 2.14}, "r²SCAN": {"lowest_site": {"neighbours_Å": "Ta 2.10, Ta 2.11, Ta 2.15, Ta 2.25, Ta 2.60", "charge_e": -1.33, "cell's_moment_μB": {"with_the_guest": 0.0, "glass_alone": 0.0}, "wavenumbers_per_cm": "353, 385, 536", "partial_volume_Å³": 3.2, "estimated_change_at_a_relaxed_volume_eV": -0.02, "host's_largest_move_Å": "Ta 0.22", "without_the_guest": "the glass relaxes back", "atoms_near": "Ta 1.73 0.52 1.09; Ta 1.16 -0.42 -1.71; Ta -1.91 -0.38 -0.92; Ta -0.09 -2.18 0.52; N 0.74 -1.01 2.23; Ta -1.02 0.34 2.37; N -1.76 1.73 -1.58; N -2.77 0.32 1.07; N 1.71 2.51 0.65; N 0.87 1.39 -2.74; N -1.16 2.50 1.91"}, "highest_saddle": {"neighbours_Å": "Ta 1.99, Ta 2.00, Ta 2.09", "charge_e": -1.3, "cell's_moment_μB": {"with_the_guest": 0.0, "glass_alone": 0.0}, "wavenumbers_per_cm": "202i, 473, 553", "partial_volume_Å³": 9.1, "estimated_change_at_a_relaxed_volume_eV": -0.07, "host's_largest_move_Å": "Ta 0.59", "without_the_guest": "the glass relaxes back", "atoms_near": "Ta 1.06 -0.31 1.66; Ta 0.78 -0.68 -1.71; Ta -1.95 -0.30 0.69; N -1.90 1.74 0.17; Ta -0.21 2.27 1.51; Ta 2.46 1.47 -0.70; Ta 0.44 -2.94 0.50; Ta -1.98 0.38 -2.38; N -2.06 -2.46 0.59"}, "total_energies_over_the_lowest_site's_on_the_searches'_settings_eV": {"an_even_sample_of_the_places": [["5 Ta", 0.52], ["6 Ta", 0.85], ["5 Ta", 0.95], ["4 Ta", 1.18], ["5 Ta", 1.82], ["4 Ta", 1.7], ["4 Ta", 1.75], ["5 Ta", 1.97], ["3 Ta", 2.01], ["4 Ta", 2.74]], "one_period_of_the_chain": [{"from": "4 Ta", "site_eV": 0.84, "jump_Å": 2.4, "through": "4 Ta", "converged_saddle_eV": 2.25}, {"from": "5 Ta", "site_eV": 1.17, "jump_Å": 2.1, "through": "3 Ta", "top_eV": 2.09}, {"from": "6 Ta", "site_eV": 1.2, "jump_Å": 0.9, "through": "5 Ta", "top_eV": 1.51}, {"from": "1 N, 5 Ta", "site_eV": 1.48, "jump_Å": 1.5, "through": "4 Ta", "top_eV": 1.55}, {"from": "6 Ta", "site_eV": 0.88, "jump_Å": 1.4, "through": "4 Ta", "top_eV": 1.2}, {"from": "4 Ta", "site_eV": 1.28, "jump_Å": 2.4, "through": "3 Ta", "rough_path's_top_eV": 1.62}, {"from": "4 Ta", "site_eV": 0.88, "jump_Å": 1.3, "saddle": "none on the potential"}, {"from": "4 Ta", "site_eV": 1.18, "jump_Å": 1.7, "through": "4 Ta", "rough_path's_top_eV": 1.3}, {"from": "4 Ta", "site_eV": 0.65, "jump_Å": 1.6, "through": "7 Ta", "top_eV": 1.29}, {"from": "5 Ta", "site_eV": 0.89, "jump_Å": 1.4, "through": "5 Ta", "top_eV": 1.09}, {"from": "4 Ta", "site_eV": 0.96, "jump_Å": 2.1, "through": "3 Ta", "top_eV": 2.15}, {"from": "6 Ta", "site_eV": 0.57, "jump_Å": 0.5, "through": "5 Ta", "top_eV": 0.67}, {"from": "5 Ta", "site_eV": 0.71, "jump_Å": 2.8, "through": "4 Ta", "rough_path's_top_eV": 1.33}, {"from": "6 Ta", "site_eV": 0.46, "jump_Å": 1.8, "through": "5 Ta", "top_eV": 1.58}, {"from": "5 Ta", "site_eV": 1.04, "jump_Å": 1.2, "through": "4 Ta", "top_eV": 1.28}, {"from": "5 Ta", "site_eV": 0.6, "jump_Å": 1.2, "through": "4 Ta", "top_eV": 0.79}, {"from": "5 Ta", "site_eV": 0.65, "jump_Å": 1.7, "through": "4 Ta", "top_eV": 1.07}]}}}, "cell 3": {"search": "On the potential, 220 starts, 100 shakes of the lower sites and 284 rough paths gave sites at 169 places over 1 Å apart, and 39 saddles. No saddles were found to join 2 of the paths that were refined, which count by their highest points. Of its 200 minima, 1 wasn't used, as the glass there had made a move that, on the potential, also lowers it without the guest. In its further search for the lowest site, 775 starts had the guest in a host atom's place, and that atom in a hole beside it.", "solution_energy_eV": {"r²SCAN": -4.39, "PBEsol": -4.13, "RPBE": -3.67}, "activation_energy_of_permeation_eV": {"r²SCAN": -2.56, "PBEsol": -2.52, "RPBE": -2.01}, "activation_energy_of_diffusion_eV": {"r²SCAN": 1.83, "PBEsol": 1.61, "RPBE": 1.66}, "r²SCAN": {"lowest_site": {"neighbours_Å": "Ta 2.02, Ta 2.05, Ta 2.09, Ta 2.14", "charge_e": -1.32, "cell's_moment_μB": {"with_the_guest": 0.0, "glass_alone": 0.0}, "wavenumbers_per_cm": "366, 463, 645", "partial_volume_Å³": 10.4, "estimated_change_at_a_relaxed_volume_eV": -0.09, "host's_largest_move_Å": "N 1.93", "without_the_guest": "the glass relaxes to another state, at +0.30 eV on the searches' settings", "atoms_near": "Ta -0.52 0.96 -1.69; Ta -0.24 -1.32 1.54; Ta 1.07 1.50 0.98; Ta 1.65 -1.12 -0.78; N -1.78 -1.92 0.27; N -2.66 1.33 1.54; Ta -0.52 -3.17 -1.11"}, "highest_saddle": {"neighbours_Å": "Ta 2.02, Ta 2.05, Ta 2.08, Ta 2.09", "charge_e": -1.34, "cell's_moment_μB": {"with_the_guest": 0.0, "glass_alone": 0.0}, "wavenumbers_per_cm": "120, 498, 590", "partial_volume_Å³": 8.6, "estimated_change_at_a_relaxed_volume_eV": -0.07, "host's_largest_move_Å": "Ta 0.24", "without_the_guest": "the glass relaxes back", "atoms_near": "Ta -1.09 1.47 -0.86; Ta -0.55 -1.63 1.12; Ta 1.08 -1.23 -1.29; Ta 0.32 1.22 1.66; N 1.07 2.51 -0.10; Ta -2.94 -0.31 0.21; Ta 2.05 -1.30 1.89; Ta 2.79 1.40 -0.72; Ta -0.65 0.25 -3.32"}, "total_energies_over_the_lowest_site's_on_the_searches'_settings_eV": {"an_even_sample_of_the_places": [["4 Ta", 0.84], ["5 Ta", 0.68], ["5 Ta", 0.91], ["6 Ta", 1.16], ["5 Ta", 1.31], ["4 Ta", 1.5], ["5 Ta", 1.61], ["5 Ta", 1.53], ["5 Ta", 2.65], ["4 Ta", 2.94]], "one_period_of_the_chain": [{"from": "5 Ta", "site_eV": 1.18, "jump_Å": 1.5, "through": "4 Ta", "converged_saddle_eV": 1.83}, {"from": "6 Ta", "site_eV": 1.04, "jump_Å": 2.2, "through": "4 Ta", "rough_path's_top_eV": 1.63}, {"from": "5 Ta", "site_eV": 0.97, "jump_Å": 1.1, "through": "6 Ta", "top_eV": 0.98}, {"from": "4 Ta", "site_eV": 1.05, "jump_Å": 0.9, "saddle": "none on the potential"}, {"from": "5 Ta", "site_eV": 1.45, "jump_Å": 0.8, "through": "4 Ta", "top_eV": 1.52}, {"from": "4 Ta", "site_eV": 1.38, "jump_Å": 0.7, "through": "5 Ta", "top_eV": 1.76}, {"from": "5 Ta", "site_eV": 1.76, "jump_Å": 1.0, "through": "4 Ta", "top_eV": 1.82}, {"from": "4 Ta", "site_eV": 1.78, "jump_Å": 1.6, "through": "4 Ta", "top_eV": 1.97}, {"from": "5 Ta", "site_eV": 1.08, "jump_Å": 1.8, "through": "3 Ta", "top_eV": 1.85}, {"from": "4 Ta", "site_eV": 1.14, "jump_Å": 0.2, "through": "4 Ta", "top_eV": 1.08}, {"from": "4 Ta", "site_eV": 0.92, "jump_Å": 1.4, "through": "3 Ta", "top_eV": 1.74}, {"from": "4 Ta", "site_eV": 1.51, "jump_Å": 1.8, "through": "3 Ta", "top_eV": 1.94}, {"from": "4 Ta", "site_eV": 0.29, "jump_Å": 1.9, "through": "3 Ta", "top_eV": 1.82}, {"from": "4 Ta", "site_eV": 0.81, "jump_Å": 0.4, "saddle": "none on the potential"}, {"from": "5 Ta", "site_eV": 0.83, "jump_Å": 1.5, "through": "4 Ta", "top_eV": 1.36}, {"from": "5 Ta", "site_eV": 0.89, "jump_Å": 1.0, "through": "6 Ta", "top_eV": 1.07}, {"from": "6 Ta", "site_eV": 1.03, "jump_Å": 1.4, "through": "4 Ta", "top_eV": 1.62}]}}}}, "doubts": ["Some of these results are doubtful; see the notes after them."], "notes_on_the_results": {"doubts": ["In cell 3, at the lowest site one of the host's N atoms has moved 1.9 Å, to another place. The search can miss lower sites of that sort, and the way to this one wasn't calculated."]}, "run_times": ["r²SCAN relaxation of the glass alone, in VASP, 3 runs (100 atoms): 364 to 427 s each on 16 vCPUs (AMD EPYC).", "a map of the guest's sites and hops on the learned potential PET-MAD-S 1.6, 3 runs (101 atoms): 2,005 to 3,380 s each on 32 vCPUs (AMD EPYC, Intel Xeon).", "r²SCAN single points, relaxations and vibrations at the guest's sites, in VASP, 6 runs (101 atoms): 451 to 2,829 s each on 32 vCPUs (AMD EPYC, Intel Xeon).", "final r²SCAN single point without spin, in VASP, 9 runs (100 to 101 atoms): 878 to 1,635 s each on 32 vCPUs (AMD EPYC).", "final r²SCAN single point with spin, in VASP, 3 runs (100 atoms): 2,151 to 3,252 s each on 32 vCPUs (AMD EPYC, Intel Xeon).", "r²SCAN single points with and without spin, in VASP, 6 runs (101 atoms): 397 to 657 s each on 16 vCPUs (AMD EPYC, Intel Xeon).", "final PBEsol single point without spin, in VASP, 9 runs (100 to 101 atoms): 416 to 697 s each on 32 vCPUs (AMD EPYC, Intel Xeon).", "final RPBE single point without spin, in VASP, 9 runs (100 to 101 atoms): 342 to 655 s each on 32 vCPUs (AMD EPYC, Intel Xeon).", "r²SCAN relaxation of the glass with its guest taken out, in VASP, 6 runs (100 atoms): 389 to 697 s each on 16 vCPUs (AMD EPYC, Intel Xeon).", "r²SCAN single points, saddles and vibrations along the guest's chains of hops, in VASP, 3 runs (101 atoms): 5,330 to 6,027 s each on 32 vCPUs (AMD EPYC, Intel Xeon).", "the guest in the host's atoms' places, on the learned potential PET-MAD-S 1.6, 3 runs (101 atoms): 804 to 1,221 s each on 32 vCPUs (AMD EPYC, Intel Xeon).", "r²SCAN single points of the guest's gas or crystal, in VASP (2 atoms): 526 s on 16 vCPUs (AMD EPYC).", "PBEsol single points of the guest's gas or crystal, in VASP (2 atoms): 488 s on 16 vCPUs (AMD EPYC).", "RPBE single points of the guest's gas or crystal, in VASP (2 atoms): 416 s on 16 vCPUs (AMD EPYC)."]}